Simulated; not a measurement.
{"formula": "YF3", "space_group": "Pnma", "property": "barrier to an ion's migration", "of": {"ion": "F", "charge": -1, "mechanism": "vacancy", "path": "the easiest that leads in all three directions"}, "method": {"name": "r²SCAN in a supercell, on paths from nudged elastic bands in the learned potential PET-MAD", "program": "The DFT code, with UPET 0.3.1 and ASE 3.30 for the paths", "known_error": "For halide vacancies in seven simple salts in our tests, plain r²SCAN missed measured barriers by about 0.15 eV on average, and made the fluorides' too low."}, "notes": ["The barrier is the least energy, above the lowest form of one isolated vacancy, at which the hops that were found join into one network in three directions. The energy to make the vacancy, its binding to other defects, and zero-point motion are left out.", "The supercell has 64 atoms and repeats every 9.4 Å, with the crystal's lattice held. The vacancy is made by removing F⁻, against a uniform background charge, so no polaron goes with it.", "The potential's own values, the neighbours at the saddle and the size corrections come from structures that the learned potential PET-MAD relaxed and DFT didn't. The potential was trained on r²SCAN, and has no notion of charge.", "Each energy has its own size correction, for the strain between the defect and its periodic copies, which the potential finds in a cell of 320 atoms.", "The limiting hop is that of DFT's path, and needn't be the one that sets the potential's own barrier.", "An element's sites are numbered in the order in which the structure lists them.", "Fixed settings of the search for hops, unless a run says otherwise: BFGS relaxes the defect's forms to 0.015 eV/Å or for 150 steps, whichever comes first. A band starts with 5 to 9 images between its ends, and has springs of 1 eV/Å² and the improved tangent. FIRE moves it to 0.3 eV/Å or for 25 steps, and then, with its top image climbing and looser limits for the others, to 0.04 eV/Å or for 80 steps. A band that passes a resting place is split there. A top image that hasn't settled is then moved on its own, by BFGS. A hop is given up if its ends relax to other places, if over 0.12 eV/Å is left on its top image, or if an atom jumps over 2.2 Å between images. In a larger cell BFGS relaxes each form and saddle to 0.01 eV/Å or for 110 steps, with a saddle kept from moving along its band. Any band still running 120 minutes into the search is stopped, and so is any relaxation at 180 minutes.", "Fixed settings of DFT's correction of a hop: it takes up to 10 quasi-Newton steps, which start from the potential's force constants and move no atom over 0.2 Å. They end once the next is predicted to change the energy by under 0.02 eV, or 0.06 after the last that is allowed, and that change is added. A saddle whose first forces reach 0.15 eV/Å (rms) is also tested by a step off it.", "The remaining notes are on the crystal's structure and ground state.", "The gap of a halide in r²SCAN is typically 25 to 35% too narrow, by our tests."], "caution": "Some of these results are doubtful; see the notes after them.", "structure": {"cell": {"a": 6.376, "b": 6.863, "c": 4.377}, "sites": [["Y", "4c", 0.1311, 0.25, 0.062], ["F", "4c", 0.4774, 0.25, 0.9118], ["F", "8d", 0.1653, 0.5632, 0.8796]], "relaxed_in": "r²SCAN", "starting_structure": "a measured one from the Crystallography Open Database"}, "values": {"barrier_in_all_three_directions_eV": 0.24, "hops_calculated_in_DFT": [{"between": "F2 and F2", "length_Å": 2.51, "saddle_above_the_lowest_form_eV": 0.13}, {"between": "F2 and F2", "length_Å": 2.56, "direction": "along b", "saddle_above_the_lowest_form_eV": 0.17}, {"between": "F2 and F2", "length_Å": 2.59, "saddle_above_the_lowest_form_eV": 0.24}], "energy_above_the_lowest_form_eV": {"F2": 0.0, "F1": 0.04}, "neighbours_of_the_moving_ion": {"at_the_limiting_saddle": "2 Y at 2.19 to 2.35 Å and 5 F at 2.49 to 2.91 Å", "nearest_other_atom_there": "F at 2.99 Å", "nearest_Y_there_had_they_not_moved": "2.09 to 2.45 Å", "nearest_Y_when_it_is_on_its_lattice_site": "3 at 2.30 Å"}, "size_correction_in_the_barrier_eV": -0.03, "by_the_learned_potential_alone": {"barrier_in_all_three_directions_eV": 0.25, "energies_along_the_limiting_hop_without_size_correction_eV": [0.0, 0.1, 0.22, 0.26, 0.22, 0.1, 0.0], "limiting_hop_bows_by_Å": 0.2}}, "ground_state": {"method": "r²SCAN", "program": "dft", "energy_above_hull_meV_per_atom": 0, "magnetic_order": "none"}, "notes_on_the_results": {"notes": ["As the potential relaxes it, without DFT, the vacancy is lowest at F2. It is 0.08 eV higher at F1.", "For the lowest vacancy, the limiting saddle, the other form and the other saddles, DFT's energy is that of a structure which the potential relaxed and DFT didn't, since DFT's forces on it were already small.", "On the potential's vacancy and saddle, r²SCAN found forces of 0.05 eV/Å (rms), so small that the energy to be gained by relaxing was only estimated.", "The easiest path, which crosses the crystal along b, takes 0.17 eV, by a calculation that rests partly on structures which only the potential relaxed.", "In the supercell the potential has 0.26 eV for the saddle that limits its own easiest path, and on the same structures, with no atom moved, a second potential, PET-OMat, has 0.27 eV.", "The search follows a limited number of forms and hops, and can miss a lower path. Of 11 candidate hops, 8 were followed to a saddle."]}, "run_times": {"this_property": ["The learned potential PET-MAD, relaxations and nudged elastic bands for a vacancy's hops (63 atoms, at least 8 paths, minima and saddles relaxed again with 319 atoms): 2.7 min on 16 vCPUs (AMD EPYC).", "The learned potential PET-MAD, finite-difference Hessian to precondition DFT's steps, 5 runs (63 atoms): 53 to 56 s each on 4 vCPUs (AMD EPYC), summing to 4.5 min.", "r²SCAN single point, 5 runs (63 atoms, 1 k-point, charged cell): 23 to 31 s each on 4 vCPUs, summing to 2.3 min.", "Together these used 71 vCPU-minutes."]}}